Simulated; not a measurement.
{"formula": "GaSe", "space_group": "R3m", "property": "point defect", "of": {"defect": "F on Se's site", "site": ["Se", "3a", 0, 0, 0.2853]}, "method": {"name": "HSE06 supercell at one k-point, with the atoms relaxed from where r²SCAN+rVV10 left them after a search in PBEsol, and corrected for its size, with r²SCAN+rVV10's changes of energy in a larger supercell of 128 atoms", "program": "VASP 6.6.1, with our DFT code for the band gap and the permittivities, and pydefect 0.10.1 for the correction", "known_error": "Twenty donors' levels were 0.13 eV from measured ones on average, but the eight deeper than 0.1 eV were 0.3 off and the worst 1.2; those tests had no larger supercell and no relaxation in the hybrid."}, "notes": ["Only the nearest neighbours are listed, so longer bonds may be left out. An element's sites are numbered in the order in which the structure lists them.", "The remaining notes are on the crystal's structure and ground state.", "The gap in r²SCAN+rVV10 is typically 20 to 30% too narrow, by our tests."], "caution": "Some of these results are doubtful; see the notes after them.", "values": {"host_band_gap_eV": 1.83, "stable_charges": [1, 0, -1], "transition_levels": [{"charges": "+1/0", "above_valence_band_eV": 0.87, "below_conduction_band_eV": 0.96}, {"charges": "0/-1", "above_valence_band_eV": 0.9, "below_conduction_band_eV": 0.93}], "capture_of_a_carrier": {"charge_before": 0, "captures": "electron", "zero_phonon_line_eV": 0.93, "relaxation_energy_eV": 0.85, "mean_phonon_energy_meV": 13, "huang_rhys_factor": 64.8, "classical_barrier_to_nonradiative_capture_eV": 0.0, "emission_peak_if_radiative_eV": null, "emission_width_at_300_K_eV": null}}, "structure": {"cell": {"a": 3.755, "c": 24.09}, "sites": [["Ga", "3a", 0, 0, 0], ["Ga", "3a", 0, 0, 0.1009], ["Se", "3a", 0, 0, 0.2853], ["Se", "3a", 0, 0, 0.4823]], "relaxed_in": "r²SCAN+rVV10", "starting_structure": "a calculated one from the Materials Project"}, "ground_state": {"method": "r²SCAN+rVV10", "program": "our DFT code", "energy_above_hull_meV_per_atom": 0, "magnetic_order": "none"}, "notes_on_the_results": {"notes": ["Charges from +1 to −3 were calculated, in a supercell of 48 atoms whose images lie 11.2 Å apart. There, at one mean-value k-point, away from Γ, VASP relaxed 30 defect structures with PBEsol, and then, with r²SCAN+rVV10, the best at each charge that the defect held. A relaxation stops, often at its first step in the second functional, once it is predicted to gain under 4 meV more in the first or 8 meV in the second, and that gain is counted. One that runs out of steps may have up to 50 meV left. The size correction (after Kumagai and Oba) uses a static permittivity of 6.1 to 10.4 by axis. Each of two sites of Se had its own search through the charges. The numbers here are for the site Se1, on which the defect costs least in r²SCAN+rVV10, to within 0.05 eV, at a charge of −1.", "VASP then relaxed the perfect cell and five of the defect's structures in HSE06, on the same lattice but without dispersion forces. The perfect cell's atoms moved by up to 0.01 Å, which gained 0.01 eV, and the defect's structures were given the same moves beforehand. The valence-band top is the perfect cell's highest level, moved by r²SCAN's step from its k-point to the true top. The gap of 1.83 eV is HSE06's by our DFT code on r²SCAN's structure, less the 0.01 eV by which relaxing narrowed it at the cell's k-point.", "With r²SCAN+rVV10, VASP also relaxed the states that are stable or nearly so in a larger supercell, of 128 atoms whose images lie 15.0 Å apart, and corrected them likewise. That changed their energies by +0.04 eV at +1, −0.01 eV at 0, 0.00 eV at −1, +0.08 eV at −2 and +0.39 eV at −3. HSE06 wasn't run in that cell, and its energies at those charges are given the same changes.", "As the Fermi level rises through the gap, the defect's charge goes from +1 to 0, then −1. (+1/0) lies 0.87 eV above the valence-band top and 0.96 eV below the conduction-band bottom. (0/−1) lies 0.90 eV above the valence-band top and 0.93 eV below the conduction-band bottom.", "Counting from the valence-band top, the study from r²SCAN+rVV10's energies, in HSE06's gap of 1.84 eV on r²SCAN's structure, has (+1/0) at 0.74 eV; (0/−1) at 0.81 eV.", "At a charge of +1, it has 3 Ga at 2.17 to 2.26 Å, where Se had 3 Ga at 2.45 Å, and lies 0.8 Å off the site. At a charge of 0, with one unpaired electron and 44% of the atoms' spin on one Ga, it has 2 Ga at 2.00 Å, where Se had 3 Ga at 2.45 Å, and lies 0.9 Å off the site. At a charge of −1, it has 2 Ga at 1.90 to 2.12 Å, where Se had 3 Ga at 2.45 Å, and lies 1.0 Å off the site.", "At a charge of −3 it can rearrange, but the best such structure that was found misses being stable by 0.43 eV where it comes nearest: it has 1 Ga at 1.82 Å, where Se had 3 Ga at 2.45 Å, and lies 1.4 Å off the site, and one Ga atom has moved 1.6 Å towards the defect's site.", "The defect's own relaxation in HSE06 gained 0.01 eV at +1, 0.02 eV at 0, 0.01 eV at −1, 0.02 eV at −2 and 0.01 eV at −3.", "At a charge of 0 the defect can capture an electron from the conduction-band bottom, which frees 0.93 eV. The atoms then move, by 9.2 amu^½ Å in mass-weighted distance, and give 0.85 eV to phonons, so the emission peaks at 0.09 eV. Of that relaxation, 0.04 eV is the correction for the cell's size, mostly for the ions' polarisation beyond it. The motion and its forces are only those within the cell. By the forces that set off that motion, the phonons' mean energy is 13 meV, and so the Huang–Rhys factor is 65. That makes the band 0.25 eV wide at half its height in the cold, and 0.50 eV at 300 K. The two states' parabolas cross 0.00 eV up, which is the classical barrier to capture without light. Any error in HSE06's gap passes into these energies. Stiff modes rule the phonons' mean energy, so the Huang–Rhys factor is a lower bound. By these energies so much of what the capture frees goes to phonons that it would hardly give light, so its peak and width are only for information. In our one test, HSE06 put the emission of C in GaN 0.6 eV too low.", "The levels on the other site are only for information, and are from r²SCAN+rVV10's energies in the first supercell, counted from HSE06's valence-band top. On Se2 it costs 0.05 eV less in mid-gap, and has (+1/−1) at 0.77 eV.", "The charge 0 is stable by only 0.02 eV, which is within this method's error, so it may not be stable at all."]}, "run_times": {"this_property": ["Our DFT code, r²SCAN single point, 2 runs (4 atoms): 5 s (100 k-points) and 12 s (400 k-points) on 4 vCPUs.", "Our DFT code, r²SCAN single point with band energies, 4 runs (4 atoms): from 7 s (100 k-points, bands at 25 k-points) to 11 s (100 k-points, bands at 80 k-points) on 4 vCPUs, summing to 36 s.", "Our DFT code, HSE06 single point with band energies (4 atoms, 196 k-points, bands at 2 k-points): 23 s on 16 vCPUs (AMD EPYC).", "Our DFT code, r²SCAN DFPT Γ-point phonons, permittivity and Born charges with their ground state (4 atoms, 256 k-points, 864-point k-mesh for the density and further k-points of its own for the field's response): 31 s on 16 vCPUs (AMD EPYC).", "pydefect, finite-size charge corrections, 42 runs: 2 to 3 s each on 4 vCPUs, summing to 93 s.", "Its runs, timed or not, include those on the perfect crystal, and the semilocal search for the defect's structures."]}}